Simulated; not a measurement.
{"formula": "RaSrAmSbO6", "space_group": "P-1", "property": "electric field gradients and quadrupole couplings", "method": {"name": "r²SCAN", "program": "dft", "known_error": "In our tests on 74 crystals, none a known magnet or with a U, 83 quadrupole couplings lay typically 10% from the measured ones, but small ones can be far off, and in four salts with nearly degenerate d orbitals Fe's Mössbauer splittings were mostly 1.6 to 3 times too large."}, "notes": ["The gradients are for atoms at rest. Vzz is the tensor's principal value of largest size. A coupling is the size of eQVzz/h, for the isotope's tabulated quadrupole moment Q (Stone, IAEA, INDC(NDS)-0833, 2021). A site's number counts its element's sites in the structure's order.", "Spin–orbit coupling is left out, which can move the gradients at and beside Am and Sb. In our tests it moved some heavy elements' by next to nothing, and Bi's in Bi₂Se₃ by over half.", "We haven't compared a gradient at Ra with measurement, so the known error doesn't cover it.", "The gradients are those of the magnetic state, whose order, uneven filling of the orbitals or slight distortion can give a site a gradient or an asymmetry that the structure's symmetry forbids. Where it makes a site's atoms differ, the largest is given. An NQR line leaves out the hyperfine field of that order, which would split it.", "The remaining notes are on the crystal's structure and ground state.", "Nearly all the compounds of Am and Ra from which the hull is built are copies of like elements' compounds, so a missing competing phase is likelier than usual.", "A partly filled 5f shell has several states in r²SCAN, and a calculation can end in one that is up to 0.1 eV per atom above the lowest, with another gap and another ranking of the magnetic orders. In our tests against measurement, r²SCAN bound trivalent americium too weakly, by about 0.8 eV for each Am atom, and tetravalent by 0.4. So it can make americium divalent where it really isn't.", "The ground state's moments on americium are the spins alone, without the orbital moments that spin–orbit coupling brings. In trivalent americium, the usual kind, the orbital moment cancels the spin, so americium may really have no moment.", "r²SCAN puts the filled 5f levels of americium too high and the empty ones too low, so the real gap may be much wider than r²SCAN's, as it was by 1.5 to 2 eV in our tests of three dioxides.", "The ground state's two gaps alone don't show whether spin–orbit coupling has inverted the bands.", "With spin–orbit coupling a gap in r²SCAN is usually too narrow, unless the bands are inverted, so it needn't be nearer the real one than the gap without.", "r²SCAN can choose the wrong magnetic order, or give one to a crystal that really has none."], "caution": "Some of these results are doubtful; see the notes after them.", "structure": {"cell": {"a": 6.059, "b": 6.036, "c": 8.487, "alpha": 90.25, "beta": 90.49, "gamma": 89.99}, "sites": [["Ra", "2i", 0.0029, 0.5083, 0.7492], ["Sr", "2i", 0.4985, 0.0197, 0.7517], ["Am", "1a", 0, 0, 0], ["Am", "1h", 0.5, 0.5, 0.5], ["Sb", "1b", 0, 0, 0.5], ["Sb", "1e", 0.5, 0.5, 0], ["O", "2i", 0.0686, -0.0129, 0.2685], ["O", "2i", 0.2232, 0.2416, 0.5242], ["O", "2i", 0.2478, 0.2875, 0.9895], ["O", "2i", 0.2459, 0.7854, 0.5403], ["O", "2i", 0.3008, 0.7606, 0.9587], ["O", "2i", 0.4595, 0.5456, 0.2316]], "relaxed_in": "r²SCAN", "starting_structure": "a guess, made by putting other elements into another crystal's structure, with its cell estimated from like compounds, by learned potentials and a fit to DFT's volumes"}, "values": {"sites": {"Ra": {"Vzz_1e21_V_per_m2": -8.9, "asymmetry": 0.92}, "Sr": {"Vzz_1e21_V_per_m2": -5.13, "asymmetry": 0.41, "isotope": "87Sr", "quadrupole_coupling_size_MHz": 37.9, "highest_NQR_line_MHz": 6.22}, "Am1": {"Vzz_1e21_V_per_m2": null}, "Am2": {"Vzz_1e21_V_per_m2": null}, "Sb1": {"Vzz_1e21_V_per_m2": -1.89, "asymmetry": 0.9, "Vzz_axis": "at 29° to its shortest bond (to O)", "isotope": "121Sb", "quadrupole_coupling_size_MHz": 24.8, "highest_NQR_line_MHz": 6.68}, "Sb2": {"Vzz_1e21_V_per_m2": -1.69, "asymmetry": 0.19, "Vzz_axis": "at 30° to its shortest bond (to O)", "isotope": "121Sb", "quadrupole_coupling_size_MHz": 22.1, "highest_NQR_line_MHz": 6.59}, "O1": {"Vzz_1e21_V_per_m2": 7.19, "asymmetry": 0.04, "isotope": "17O", "quadrupole_coupling_size_MHz": 4.45, "highest_NQR_line_MHz": 1.33}, "O2": {"Vzz_1e21_V_per_m2": 7.23, "asymmetry": 0.13, "isotope": "17O", "quadrupole_coupling_size_MHz": 4.48, "highest_NQR_line_MHz": 1.34}, "O3": {"Vzz_1e21_V_per_m2": 7.03, "asymmetry": 0.04, "isotope": "17O", "quadrupole_coupling_size_MHz": 4.35, "highest_NQR_line_MHz": 1.31}, "O4": {"Vzz_1e21_V_per_m2": 7.11, "asymmetry": 0.19, "isotope": "17O", "quadrupole_coupling_size_MHz": 4.4, "highest_NQR_line_MHz": 1.31}, "O5": {"Vzz_1e21_V_per_m2": 7.41, "asymmetry": 0.02, "isotope": "17O", "quadrupole_coupling_size_MHz": 4.59, "highest_NQR_line_MHz": 1.38}, "O6": {"Vzz_1e21_V_per_m2": 7.42, "asymmetry": 0.15, "isotope": "17O", "quadrupole_coupling_size_MHz": 4.6, "highest_NQR_line_MHz": 1.37}}}, "ground_state": {"method": "r²SCAN", "program": "dft", "energy_above_hull_meV_per_atom": 28, "magnetic_order": "ferromagnetic"}, "notes_on_the_results": {"notes": ["In 10²¹ V/m², Vzz comes out as −13.4 (asymmetry 0.30) at Am1 and +16.7 (asymmetry 0.58) at Am2. That isn't given as a value, since the f shell may be partly filled, and this calculation can't be relied on for which of its orbitals are filled.", "By Löwdin's projections, Sb1's p orbital along the axis of Vzz holds 0.59 electrons, and the two across it 0.60 each on average; Sb2's p orbital along the axis of Vzz holds 0.60 electrons, and the two across it 0.60 each on average. These counts move charge from anions to cations, so they compare only between sites with like neighbours, and to about 0.03 electron. In our tests an imbalance of under 0.2 electron followed the gradient poorly.", "Where the asymmetry is near 1, Vzz's sign and axis say little."]}, "run_times": {"this_property": ["r²SCAN single point with electric field gradients (20 atoms, 144 k-points, spin-polarised): 3.0 min on 16 vCPUs (Intel Xeon).", "r²SCAN single point (20 atoms, 144 k-points, spin-polarised): 4.6 min on 16 vCPUs (Intel Xeon).", "Together these used 2.0 vCPU-hours."]}}